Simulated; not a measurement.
{"formula": "BaBiIO6", "space_group": "P312", "property": "refractive index and optical absorption", "method": {"name": "r²SCAN by independent particles, moved to HSE06's gap, without excitons, local fields, phonons or spin–orbit coupling", "program": "dft", "known_error": "In our tests on 54 crystals with direct gaps over 1.2 eV, it missed the refractive index measured below the gap by 3% on average, while Abbe numbers were about a quarter too high, and absorption near the edge was often only half the measured."}, "notes": ["If p, d or f levels of Bi and I form a band edge, spin–orbit coupling mixes them, which can brighten a weak or forbidden transition, though not one that parity forbids, and can shrink the spread between polarisations.", "The onsets share the error of HSE06's gap. In our tests on 56 compounds of Tl, Pb or Bi, HSE06 without spin–orbit coupling missed the measured gap by 0.5 eV on average, and was usually too wide.", "Coordinates of k are in the reciprocal axes of the conventional cell.", "The remaining notes are on the crystal's structure and ground state.", "With spin–orbit coupling a gap in r²SCAN is usually too narrow, so it needn't be nearer the real one than the gap without."], "caution": "Some of these results are doubtful; see the notes after them.", "values": {"refractive_index_at_long_wavelengths": 1.94, "electronic_permittivity": 3.77, "refractive_index_at_589_nm": 1.99, "refractive_index_at_589_nm_by_polarisation": {"across c": 2.04, "along c": 1.89}, "birefringence_at_long_wavelengths": 0.132, "birefringence_at_589_nm": 0.148, "abbe_number": 24, "onset_of_direct_absorption_at_1_per_μm_eV": 4.09, "onset_above_band_gap_eV": 0.05, "onset_of_direct_absorption_at_10_per_μm_eV": 4.27, "direct_absorption_at_589_nm_per_μm": 0, "efficiency_of_an_ideal_solar_cell_0.5_μm_thick_by_direct_absorption_percent": 0.0}, "structure": {"cell": {"a": 5.776, "c": 5.441}, "sites": [["Ba", "1a", 0, 0, 0], ["Bi", "1d", "1/3", "2/3", 0.5], ["I", "1f", "2/3", "1/3", 0.5], ["O", "6l", 0.4042, 0.0593, 0.6995]], "relaxed_in": "r²SCAN", "starting_structure": "a calculated one from the Alexandria database"}, "ground_state": {"method": "r²SCAN", "program": "dft", "energy_above_hull_meV_per_atom": 32, "magnetic_order": "none"}, "notes_on_the_results": {"notes": ["Every transition is moved up by 0.90 eV, which makes the least direct gap 4.09 eV, as in HSE06. The band gap in HSE06 is 4.03 eV, and without phonons nothing is absorbed between the two.", "The transition across r²SCAN's least direct gap, at a point near k = (0.33, 0.33, 0.33), is weak: its Kane energy 2|p|²/m is 0.81 eV, as a mean over polarisations (1.2 across c and 0.00 along c). The first transition at that point whose mean Kane energy is 1 eV or more lies 1.39 eV higher.", "Some polarisation reaches 1 per μm at 4.09 eV, and at 4.38 eV all of them do, a spread of 0.29 eV. By axis, it is first reached at 4.09 eV across c and 4.38 eV along c.", "Up to 11 eV, the mean ε₂, smoothed by 0.1 eV, has 5 peaks, of which the lowest in energy and the most prominent are 2.7 at 4.5 eV, 3.8 at 5.9 eV, 3.9 at 7.1 eV and 6.4 at 10.4 eV.", "Spin–orbit coupling, which is left out, narrows the least direct gap by 0.37 eV, and may move the onsets by as much.", "The remaining notes are on the crystal's structure and ground state.", "Without spin–orbit coupling, a wide gap in r²SCAN of an oxide of Bi is typically within about 10% of the measured edge of absorption."]}, "run_times": {"this_property": ["HSE06 single point with band energies (9 atoms, 4×4×4 k-mesh, bands at 2 k-points): 40 s on 16 vCPUs (Intel Xeon).", "r²SCAN single point with independent-particle optics (9 atoms, 5×5×5 k-mesh, 76 bands, k·p interpolation between the k-points): 37 s on 4 vCPUs (Intel Xeon).", "r²SCAN single point with independent-particle optics (9 atoms, 5×5×5 k-mesh, 1 k-point for the optics, 21 empty bands): 18 s on 4 vCPUs (Intel Xeon).", "Together these used 14 vCPU-minutes."]}}